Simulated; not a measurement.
{"material": "amorphous SiO₂/largely crystalline HfO₂ with an oxide layer of 75% Al and 25% Ti", "family": "dipole layers between amorphous silica and largely crystalline hafnia", "design": {"dopant": "Al", "codopant": "Ti", "share": 25}, "added_cations_1e14_per_cm2": {"Al": 5.44, "Ti": 1.81}, "method": "Learned potentials made this structure. NEP89 quenched the two films, and PET-MAD relaxed them, and then, with every mass set to 25 u, melted the middle of the stack at 5000 K, held it at 3200 K for 4.5 ps, cooled it to 1400 K in 9 ps and then to 100 K, and relaxed it. r²SCAN at 500 eV (PAW, Γ point, dipole correction) then relaxed it for up to 12 steps, towards 0.12 eV/Å. Atoms tagged 0 stayed where the potentials put them, and those tagged 2 moved as one body. The undoped stacks' and crystalline oxides' values were calculated beforehand in the DFT code, with the same PAW files. A threshold shift is the vacuum step of a blank, which is the same stack with a layer of HfO₂, less this stack's.", "check_against_measurements": "This method missed its check: for six elements, differences between mean shifts were 0.32 V off, where 0.25 was allowed and predicting no change gives 0.44. That supports a large change's direction, and not its size. The other quantities are unchecked. Measured with Al alone, in other stacks: +40 mV for each 10¹⁴/cm² (Suarez-Segovia et al., IEEE Electron Device Letters), and +0.12 V for 0.56 nm of its oxide (Zheng et al., IEEE Transactions on Electron Devices, 2022). Measured with Ti alone, in other stacks: about +0.25 V for 1 nm of its oxide (Maeng et al., Applied Physics Letters 96, 082905, 2010).", "limits": "There is no silicon channel, gate metal or fixed charge, and the layer was put at the interface by hand. The potentials have no explicit long-range electrostatics. PET-MAD's energies favour large dipoles more than r²SCAN's do, so it probably exaggerates differences between layers. The slab's free faces can set its gap. The melt's height is fixed by an assumed volume for each oxide, which the added thickness mostly repeats.", "note": "This is one small glass. Its step scatters from glass to glass by 0.6 to 1.2 V, depending on the layer, so only the mean of many is a prediction. A state's shares are as the DFT code divides it among the atoms, and another division would give other shares.", "zero_of_the_shifts": "The blank only adds HfO₂ to HfO₂, which should shift nothing, yet its vacuum step lies 0.26 ± 0.05 V from that of the stack with no layer, for an unknown cause. So the zero of these shifts is unsure by about that much, and those from the blank were mostly more negative than the measured ones.", "threshold_shift_of_all_cells_V": {"mean": 0.167, "standard_error": 0.069, "cells": 128, "mean_from_the_stack_with_no_layer": 0.431}, "r2SCAN": {"vacuum_step_hafnia_less_silica_eV": -1.822, "slab_gap_eV": 3.181, "highest_filled_state_shares": {"O": 0.95, "Si": 0.0, "Hf": 0.01, "Al": 0.04, "Ti": 0.0}, "lowest_empty_state_shares": {"O": 0.2, "Si": 0.0, "Hf": 0.04, "Al": 0.0, "Ti": 0.76}, "threshold_shift_V": -0.084, "largest_force_left_eV_per_angstrom": 0.075, "dopants": {"Al": {"effective_coordination_number": 3.92, "oxygen_bond_angstrom": 1.77, "share_of_its_oxygens_on_Si": 0.5, "share_of_its_oxygens_on_Hf": 0.45}, "Ti": {"effective_coordination_number": 4.58, "oxygen_bond_angstrom": 1.917, "share_of_its_oxygens_on_Si": 0.09, "share_of_its_oxygens_on_Hf": 0.82}}, "Si_O_Si_bridges": 43, "oxygens_on_one_Si": 10, "O_O_bonds": 0}, "structure_from_the_learned_potentials": {"cell_angstrom": [10.5, 10.5, 29.0], "elements": "O O O O O Si O Si O O O O Si O Si O Si O Si O O O O Si O Si Si Si O Si O O O Si O Si Si O Si Si O O Si O O Si O Si O O O O O O O Si Si O O O O Si O O O O O O Si O O Si O Hf O O O O Hf Hf O O Hf O O Hf O O Hf O Hf O O O O O Hf O Hf O O O O O O O Hf O O O Hf Hf Hf O O Hf O Hf Hf O O O Hf Hf Hf O O O O O O Hf Hf Hf O O Hf O O O O O O Hf O O O Al O Al O Al O Al O O O O Ti O O Al O Ti Al", "tags": "000101110101011001100000000101101110000000101101110011000101111110111101122221211211221121212222121122221221211221121212221111222112111211111212111111111111111111111", "positions_angstrom": [[1.98, 3.914, 8.136], [7.871, 2.614, 8.253], [5.545, 5.747, 6.758], [3.138, 8.8, 10.055], [4.013, 0.08, 6.177], [2.283, 1.92, 11.514], [5.504, 7.953, 10.568], [0.761, 5.694, 11.858], [9.98, 6.447, 5.376], [5.999, 2.786, 14.008], [4.756, 4.007, 8.525], [5.731, 1.972, 9.907], [0.583, 4.335, 8.865], [8.393, 1.442, 10.39], [0.842, 8.303, 13.915], [0.914, 9.46, 9.115], [7.845, 2.907, 6.638], [1.407, 7.742, 15.342], [2.305, 10.116, 9.636], [8.814, 4.104, 6.117], [8.344, 1.584, 5.803], [6.611, 7.559, 8.435], [1.002, 4.284, 5.722], [5.262, 9.753, 6.794], [1.362, 9.98, 6.601], [8.335, 0.04, 6.325], [10.143, 5.045, 6.216], [7.092, 1.755, 13.386], [5.351, 8.254, 6.17], [3.789, 5.187, 12.067], [7.498, 0.514, 14.384], [2.798, 0.661, 8.429], [10.118, 4.721, 12.596], [6.856, 0.952, 10.542], [0.806, 2.527, 11.72], [9.176, 7.733, 6.014], [5.084, 4.227, 6.956], [10.095, 8.07, 7.311], [2.203, 3.553, 6.548], [0.196, 9.522, 7.666], [6.27, 3.27, 6.388], [4.989, 9.603, 8.381], [3.601, 9.416, 13.764], [9.394, 0.018, 7.58], [8.442, 2.612, 12.993], [4.624, 3.176, 9.93], [2.123, 1.965, 6.242], [4.007, 7.968, 11.119], [6.516, 0.953, 12.106], [4.755, 4.239, 11.158], [6.756, 10.362, 6.665], [8.835, 9.25, 5.396], [4.196, 8.5, 12.599], [6.956, 9.973, 9.901], [10.26, 2.956, 9.038], [2.582, 0.539, 6.83], [6.294, 7.138, 6.887], [0.726, 7.135, 12.64], [7.734, 7.048, 6.206], [4.552, 5.348, 13.435], [8.436, 3.997, 10.676], [8.561, 4.113, 12.325], [7.438, 4.998, 13.028], [3.416, 6.474, 11.16], [2.207, 0.384, 11.045], [10.331, 5.324, 7.818], [3.158, 2.593, 10.312], [0.725, 5.295, 10.256], [8.755, 2.788, 9.611], [2.126, 4.855, 12.437], [3.7, 4.014, 6.139], [6.04, 8.783, 9.325], [0.138, 2.36, 17.773], [1.781, 7.267, 22.097], [5.279, 0.584, 23.624], [0.031, 0.897, 21.798], [5.278, 3.391, 23.562], [3.351, 6.856, 17.29], [8.782, 2.017, 22.092], [5.366, 0.908, 18.252], [8.58, 9.965, 19.226], [1.779, 0.584, 23.619], [3.368, 3.321, 19.504], [6.684, 8.29, 15.13], [5.282, 8.644, 23.57], [5.282, 7.268, 22.101], [0.238, 7.545, 18.171], [2.023, 7.429, 19.964], [3.532, 9.932, 23.196], [2.937, 9.48, 17.68], [0.033, 9.934, 23.194], [5.162, 10.066, 19.764], [3.53, 0.898, 21.804], [8.781, 5.831, 23.622], [5.276, 5.83, 23.624], [7.035, 8.676, 21.619], [3.78, 1.868, 14.983], [0.031, 6.15, 21.802], [9.011, 0.925, 17.791], [5.552, 4.396, 18.505], [1.779, 5.83, 23.617], [3.53, 6.151, 21.802], [1.777, 3.391, 23.557], [7.03, 6.152, 21.809], [4.004, 8.8, 15.212], [3.524, 3.42, 21.607], [0.028, 4.68, 23.186], [5.209, 7.49, 19.934], [0.03, 8.671, 21.616], [1.736, 4.703, 19.998], [0.017, 3.561, 19.447], [3.527, 4.681, 23.188], [5.28, 2.016, 22.095], [8.897, 2.222, 19.886], [8.837, 6.318, 16.154], [7.032, 9.934, 23.2], [5.293, 2.318, 19.982], [1.78, 2.016, 22.088], [6.895, 8.569, 19.33], [1.784, 8.642, 23.565], [8.779, 3.392, 23.56], [0.026, 3.422, 21.603], [1.778, 6.037, 18.483], [4.612, 5.118, 16.908], [10.412, 8.987, 19.511], [8.238, 9.986, 16.488], [7.029, 3.425, 21.609], [7.031, 0.902, 21.81], [8.782, 8.643, 23.574], [6.163, 5.528, 15.604], [7.147, 1.92, 18.022], [7.029, 4.681, 23.193], [7.076, 3.398, 19.467], [3.611, 8.754, 19.556], [8.768, 7.545, 19.916], [8.786, 0.585, 23.621], [9.083, 6.329, 18.063], [1.681, 2.174, 19.882], [2.951, 4.427, 17.895], [4.21, 3.689, 15.688], [0.172, 4.994, 17.97], [3.539, 8.674, 21.614], [0.939, 3.435, 14.86], [8.782, 7.27, 22.102], [0.245, 10.308, 17.953], [3.514, 1.676, 18.292], [8.565, 4.704, 19.25], [7.228, 6.888, 16.005], [2.176, 1.283, 16.128], [0.68, 2.238, 16.024], [2.812, 2.36, 13.055], [1.215, 3.402, 13.202], [4.277, 0.357, 13.75], [9.093, 10.343, 14.944], [6.108, 9.558, 17.634], [5.176, 0.91, 16.193], [9.955, 9.12, 14.092], [1.985, 9.397, 13.492], [1.924, 0.563, 18.28], [7.125, 7.16, 17.844], [9.781, 1.231, 15.745], [6.028, 4.612, 14.027], [1.859, 10.035, 19.826], [6.419, 9.884, 15.803], [2.795, 8.259, 16.302]]}, "structure_after_r2SCAN": {"cell_angstrom": [10.5, 10.5, 29.0], "elements": "O O O O O Si O Si O O O O Si O Si O Si O Si O O O O Si O Si Si Si O Si O O O Si O Si Si O Si Si O O Si O O Si O Si O O O O O O O Si Si O O O O Si O O O O O O Si O O Si O Hf O O O O Hf Hf O O Hf O O Hf O O Hf O Hf O O O O O Hf O Hf O O O O O O O Hf O O O Hf Hf Hf O O Hf O Hf Hf O O O Hf Hf Hf O O O O O O Hf Hf Hf O O Hf O O O O O O Hf O O O Al O Al O Al O Al O O O O Ti O O Al O Ti Al", "tags": "000101110101011001100000000101101110000000101101110011000101111110111101122221211211221121212222121122221221211221121212221111222112111211111212111111111111111111111", "positions_angstrom": [[1.98, 3.914, 8.136], [7.871, 2.614, 8.253], [5.545, 5.747, 6.758], [3.084, 8.596, 9.9], [4.013, 0.08, 6.177], [2.371, 1.783, 11.44], [5.475, 8.041, 10.609], [0.78, 5.506, 11.848], [9.98, 6.447, 5.376], [6.005, 2.501, 13.922], [4.756, 4.007, 8.525], [5.758, 1.859, 9.751], [0.583, 4.335, 8.865], [8.441, 1.367, 10.326], [0.849, 8.023, 13.892], [0.914, 9.46, 9.115], [7.845, 2.907, 6.638], [1.494, 7.365, 15.243], [2.359, 10.017, 9.582], [8.814, 4.104, 6.117], [8.344, 1.584, 5.803], [6.611, 7.559, 8.435], [1.002, 4.284, 5.722], [5.262, 9.753, 6.794], [1.362, 9.98, 6.601], [8.335, 0.04, 6.325], [10.143, 5.045, 6.216], [7.12, 1.504, 13.281], [5.351, 8.254, 6.17], [3.838, 5.004, 11.965], [7.48, 0.181, 14.173], [2.798, 0.661, 8.429], [10.161, 4.509, 12.584], [6.901, 0.878, 10.413], [0.876, 2.33, 11.658], [9.176, 7.733, 6.014], [5.084, 4.227, 6.956], [10.095, 8.07, 7.311], [2.203, 3.553, 6.548], [0.196, 9.522, 7.666], [6.27, 3.27, 6.388], [4.989, 9.603, 8.381], [3.529, 9.143, 13.663], [9.394, 0.018, 7.58], [8.47, 2.395, 12.956], [4.666, 3.068, 9.861], [2.123, 1.965, 6.242], [3.943, 7.758, 10.974], [6.498, 0.845, 11.954], [4.869, 4.013, 11.17], [6.756, 10.362, 6.665], [8.835, 9.25, 5.396], [3.863, 8.081, 12.52], [7.059, 9.905, 9.789], [10.26, 2.956, 9.038], [2.582, 0.539, 6.83], [6.294, 7.138, 6.887], [0.78, 6.944, 12.579], [7.734, 7.048, 6.206], [4.554, 5.181, 13.358], [8.427, 3.901, 10.697], [8.586, 3.918, 12.337], [7.449, 4.778, 13.037], [3.544, 6.193, 10.898], [2.404, 0.228, 11.025], [10.331, 5.324, 7.818], [3.183, 2.523, 10.24], [0.719, 5.244, 10.248], [8.771, 2.744, 9.593], [2.168, 4.685, 12.367], [3.7, 4.014, 6.139], [6.043, 8.772, 9.315], [0.288, 1.716, 17.63], [1.749, 6.575, 21.854], [5.246, -0.108, 23.382], [-0.002, 0.206, 21.556], [5.245, 2.7, 23.32], [3.394, 6.521, 17.263], [8.749, 1.325, 21.849], [5.254, 0.288, 18.021], [8.533, 9.313, 18.994], [1.746, -0.107, 23.377], [3.368, 2.756, 19.277], [6.754, 7.849, 14.819], [5.25, 7.953, 23.328], [5.249, 6.576, 21.859], [0.183, 6.934, 17.921], [1.943, 6.813, 19.74], [3.499, 9.241, 22.954], [2.986, 9.095, 17.541], [0.0, 9.243, 22.952], [5.141, 9.401, 19.534], [3.498, 0.207, 21.562], [8.749, 5.14, 23.379], [5.244, 5.139, 23.382], [7.002, 7.984, 21.377], [3.866, 1.568, 14.796], [-0.002, 5.459, 21.56], [8.996, 0.345, 17.628], [5.612, 3.841, 18.352], [1.747, 5.139, 23.375], [3.498, 5.46, 21.559], [1.745, 2.7, 23.315], [6.998, 5.46, 21.567], [4.071, 8.505, 15.079], [3.492, 2.729, 21.365], [-0.004, 3.989, 22.944], [5.187, 6.826, 19.682], [-0.002, 7.98, 21.374], [1.678, 4.085, 19.754], [-0.02, 2.968, 19.224], [3.494, 3.989, 22.946], [5.247, 1.325, 21.853], [8.905, 1.552, 19.626], [8.873, 5.799, 15.906], [7.0, 9.242, 22.958], [5.24, 1.68, 19.743], [1.747, 1.324, 21.846], [6.853, 7.969, 19.087], [1.751, 7.951, 23.323], [8.747, 2.701, 23.318], [-0.007, 2.73, 21.361], [1.733, 5.455, 18.245], [4.718, 4.751, 16.834], [10.37, 8.333, 19.286], [8.136, 9.556, 16.284], [6.996, 2.734, 21.367], [6.998, 0.21, 21.568], [8.75, 7.952, 23.331], [6.177, 5.155, 15.479], [7.08, 1.254, 17.855], [6.996, 3.99, 22.951], [7.048, 2.735, 19.247], [3.582, 8.085, 19.292], [8.731, 6.879, 19.678], [8.753, -0.106, 23.379], [9.054, 5.699, 17.816], [1.685, 1.545, 19.704], [3.048, 3.996, 17.748], [4.244, 3.396, 15.565], [0.154, 4.374, 17.718], [3.507, 7.983, 21.372], [0.833, 3.101, 14.777], [8.749, 6.579, 21.86], [0.215, 9.702, 17.78], [3.439, 1.167, 18.054], [8.558, 4.028, 18.986], [7.306, 6.472, 15.726], [2.247, 0.927, 15.769], [0.711, 1.765, 15.817], [2.908, 2.221, 12.969], [1.253, 3.199, 13.15], [4.284, 0.032, 13.524], [9.008, 9.969, 14.775], [5.999, 8.947, 17.347], [5.191, 0.476, 15.99], [9.904, 8.702, 14.059], [1.899, 9.239, 13.574], [1.812, 0.072, 18.248], [7.129, 6.63, 17.573], [9.769, 0.785, 15.617], [5.98, 4.318, 13.908], [1.786, 9.418, 19.674], [6.32, 9.389, 15.559], [2.878, 7.895, 16.182]]}, "run_times": ["melt and quench of 2 cells with the learned potential PET-MAD, 64 runs (165 atoms): 2,324 to 6,083 s each on 4 vCPUs (AMD EPYC, Intel Xeon).", "r²SCAN relaxation, 128 runs (165 atoms): 109 to 715 s each on 16 vCPUs (AMD EPYC, Intel Xeon).", "HSE06 single point, 4 runs (165 atoms): 461 to 932 s each on 16 vCPUs (AMD EPYC, Intel Xeon)."]}